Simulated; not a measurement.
{"material": "amorphous SiO₂/largely crystalline HfO₂ with an oxide layer of 75% Ba and 25% B", "family": "dipole layers between amorphous silica and largely crystalline hafnia", "design": {"dopant": "B", "codopant": "Ba", "share": 75}, "added_cations_1e14_per_cm2": {"B": 1.81, "Ba": 5.44}, "method": "Learned potentials made this structure. NEP89 quenched the two films, and PET-MAD relaxed them, and then, with every mass set to 25 u, melted the middle of the stack at 5000 K, held it at 3200 K for 4.5 ps, cooled it to 1400 K in 9 ps and then to 100 K, and relaxed it. r²SCAN at 500 eV (PAW, Γ point, dipole correction) then relaxed it for up to 12 steps, towards 0.12 eV/Å. Atoms tagged 0 stayed where the potentials put them, and those tagged 2 moved as one body. The undoped stacks' and crystalline oxides' values were calculated beforehand in the DFT code, with the same PAW files. A threshold shift is the vacuum step of a blank, which is the same stack with a layer of HfO₂, less this stack's.", "check_against_measurements": "This method missed its check: for six elements, differences between mean shifts were 0.32 V off, where 0.25 was allowed and predicting no change gives 0.44. That supports a large change's direction, and not its size. The other quantities are unchecked. No measured shift was compared for B. No measured shift was compared for Ba.", "limits": "There is no silicon channel, gate metal or fixed charge, and the layer was put at the interface by hand. The potentials have no explicit long-range electrostatics. PET-MAD's energies favour large dipoles more than r²SCAN's do, so it probably exaggerates differences between layers. The slab's free faces can set its gap. The melt's height is fixed by an assumed volume for each oxide, which the added thickness mostly repeats.", "note": "This is one small glass. Its step scatters from glass to glass by 0.6 to 1.2 V, depending on the layer, so only the mean of many is a prediction. A state's shares are as the DFT code divides it among the atoms, and another division would give other shares.", "zero_of_the_shifts": "The blank only adds HfO₂ to HfO₂, which should shift nothing, yet its vacuum step lies 0.26 ± 0.05 V from that of the stack with no layer, for an unknown cause. So the zero of these shifts is unsure by about that much, and those from the blank were mostly more negative than the measured ones.", "threshold_shift_of_all_cells_V": {"mean": -1.201, "standard_error": 0.093, "cells": 127, "mean_from_the_stack_with_no_layer": -0.94}, "r2SCAN": {"vacuum_step_hafnia_less_silica_eV": -0.372, "slab_gap_eV": 4.215, "highest_filled_state_shares": {"O": 0.96, "Si": 0.0, "Hf": 0.04, "Ba": 0.0, "B": 0.0}, "lowest_empty_state_shares": {"O": 0.6, "Si": 0.26, "Hf": 0.06, "Ba": 0.08, "B": 0.0}, "threshold_shift_V": -0.594, "largest_force_left_eV_per_angstrom": 0.17, "dopants": {"B": {"effective_coordination_number": 2.96, "oxygen_bond_angstrom": 1.372, "share_of_its_oxygens_on_Si": 0.5, "share_of_its_oxygens_on_Hf": 0.33}, "Ba": {"effective_coordination_number": 5.86, "oxygen_bond_angstrom": 2.725, "share_of_its_oxygens_on_Si": 0.62, "share_of_its_oxygens_on_Hf": 0.41}}, "Si_O_Si_bridges": 42, "oxygens_on_one_Si": 12, "O_O_bonds": 0}, "HSE06_on_that_structure": {"vacuum_step_hafnia_less_silica_eV": -0.468, "slab_gap_eV": 5.217}, "structure_from_the_learned_potentials": {"cell_angstrom": [10.5, 10.5, 29.0], "elements": "O Si Si Si O O O Si O O O O O O O Si O O Si Si O O Si O O Si O O Si O Si O Si O Si O O O Si O O O O O Si Si O O O Si O O O O Si O O Si O O O O O Si O Si O Si Si Si O O O O Hf O O O Hf Hf O Hf O Hf Hf O O Hf O O O O Hf O O O O Hf Hf O O O Hf O O Hf O O O O Hf O Hf Hf O O Hf Hf Hf O O O O O O O O O Hf O O Hf Hf Hf Hf O O O O Hf O O O O Ba O O Ba O Ba B O O Ba O B Ba O O O Ba", "tags": "00010101100101010011101101110001011110000001000010010101011110101100010112121211111222221212111212222222112122211212121121221211112122121122211111111111111111111", "positions_angstrom": [[7.743, 0.365, 5.396], [9.655, 6.299, 8.015], [7.18, 1.645, 6.271], [10.352, 6.813, 10.732], [1.966, 5.513, 5.598], [2.396, 3.382, 9.492], [10.245, 7.582, 7.23], [1.517, 9.076, 10.003], [2.587, 0.875, 10.623], [6.762, 8.245, 5.202], [7.498, 1.3, 7.849], [0.367, 2.142, 10.74], [8.402, 5.485, 7.364], [6.755, 2.726, 12.435], [0.429, 5.288, 7.936], [10.089, 6.024, 13.025], [3.124, 0.401, 6.622], [3.268, 7.054, 7.36], [3.593, 8.456, 12.38], [3.407, 0.787, 12.059], [9.224, 6.458, 9.579], [9.973, 4.476, 5.645], [5.263, 6.016, 11.071], [4.689, 7.333, 11.887], [5.882, 6.712, 7.189], [5.21, 3.207, 12.686], [0.223, 10.029, 10.494], [7.234, 10.028, 9.901], [1.796, 0.036, 7.492], [5.55, 1.588, 6.072], [4.544, 6.226, 7.947], [2.463, 8.735, 11.253], [3.195, 3.532, 8.039], [0.879, 7.595, 9.803], [4.849, 2.662, 15.877], [9.542, 5.944, 18.139], [5.652, 3.884, 16.574], [1.057, 1.199, 8.387], [6.973, 10.341, 8.398], [4.412, 6.795, 5.062], [4.245, 4.676, 7.565], [9.366, 8.758, 5.21], [4.045, 2.17, 8.148], [9.769, 7.496, 12.114], [7.913, 9.271, 5.791], [8.308, 4.665, 5.967], [7.144, 5.593, 5.163], [2.264, 9.379, 8.538], [0.5, 6.044, 14.307], [2.872, 6.86, 5.783], [5.365, 10.351, 8.04], [4.571, 6.182, 9.576], [7.734, 9.245, 7.439], [4.287, 2.115, 11.977], [6.051, 6.814, 5.577], [0.262, 5.438, 11.535], [7.751, 3.126, 5.941], [10.265, 0.786, 11.472], [2.485, 0.837, 13.408], [4.347, 9.955, 12.27], [6.827, 6.074, 10.958], [1.903, 3.441, 7.027], [1.436, 4.007, 20.165], [0.908, 4.65, 6.504], [3.08, 8.094, 13.824], [7.792, 1.557, 13.104], [0.64, 10.018, 6.521], [0.274, 8.526, 6.03], [4.538, 0.976, 7.19], [1.66, 1.945, 9.754], [1.712, 7.989, 5.392], [8.722, 1.279, 11.718], [4.485, 2.418, 18.534], [2.273, 5.845, 22.117], [8.238, 2.349, 19.866], [10.246, 2.35, 21.91], [3.959, 7.625, 19.85], [2.274, 9.346, 22.119], [3.012, 2.346, 19.957], [2.913, 5.891, 19.861], [6.71, 4.121, 20.261], [8.032, 5.929, 19.799], [1.581, 9.326, 18.335], [3.739, 9.344, 23.517], [6.404, 0.602, 22.415], [7.519, 2.353, 22.118], [4.991, 5.851, 21.933], [6.404, 7.599, 22.415], [9.216, 0.547, 20.011], [5.034, 0.598, 23.89], [1.534, 6.029, 18.368], [7.85, 4.102, 23.934], [8.025, 9.327, 19.796], [3.207, 2.756, 16.122], [6.784, 5.922, 18.245], [7.516, 9.351, 22.12], [5.374, 1.171, 16.282], [3.739, 2.344, 23.517], [8.996, 2.35, 23.498], [10.288, 7.6, 23.864], [7.848, 0.602, 23.933], [10.245, 5.849, 21.91], [3.738, 5.845, 23.515], [4.991, 9.35, 21.934], [9.579, 9.387, 18.154], [0.274, 0.544, 18.69], [2.591, 7.594, 23.933], [6.717, 0.544, 20.302], [2.591, 4.095, 23.933], [5.035, 7.596, 23.89], [1.16, 0.595, 22.398], [4.706, 7.62, 16.427], [0.23, 7.663, 18.717], [1.159, 4.095, 22.395], [3.991, 0.603, 20.152], [2.591, 0.594, 23.938], [5.474, 4.207, 18.626], [8.996, 5.849, 23.497], [0.214, 4.298, 18.588], [3.916, 4.151, 20.154], [10.29, 4.096, 23.866], [4.295, 9.55, 18.274], [10.287, 0.599, 23.866], [5.035, 4.098, 23.891], [9.212, 7.631, 20.017], [4.992, 2.352, 21.934], [1.994, 1.906, 18.078], [1.465, 7.65, 20.322], [2.956, 9.373, 19.861], [4.212, 5.737, 18.267], [2.274, 2.343, 22.119], [5.332, 7.62, 18.216], [1.159, 7.596, 22.395], [8.995, 9.349, 23.498], [5.526, 0.673, 18.637], [7.518, 5.85, 22.118], [1.468, 0.638, 20.283], [9.145, 4.181, 19.932], [7.849, 7.599, 23.932], [6.404, 4.1, 22.416], [10.244, 9.349, 21.91], [7.084, 2.158, 18.303], [6.827, 9.422, 18.174], [7.194, 0.158, 13.584], [2.923, 5.89, 15.395], [0.98, 0.364, 15.228], [8.69, 5.267, 13.214], [3.368, 9.838, 15.778], [0.205, 0.429, 12.972], [8.364, 4.496, 15.557], [1.189, 0.551, 13.94], [8.476, 2.278, 14.371], [4.873, 4.647, 11.974], [7.235, 8.698, 11.837], [6.733, 7.643, 20.256], [2.124, 2.786, 16.976], [8.092, 0.263, 16.0], [4.933, 3.161, 14.282], [1.205, 3.773, 16.835], [9.843, 2.348, 18.319], [8.403, 4.068, 10.794]]}, "structure_after_r2SCAN": {"cell_angstrom": [10.5, 10.5, 29.0], "elements": "O Si Si Si O O O Si O O O O O O O Si O O Si Si O O Si O O Si O O Si O Si O Si O Si O O O Si O O O O O Si Si O O O Si O O O O Si O O Si O O O O O Si O Si O Si Si Si O O O O Hf O O O Hf Hf O Hf O Hf Hf O O Hf O O O O Hf O O O O Hf Hf O O O Hf O O Hf O O O O Hf O Hf Hf O O Hf Hf Hf O O O O O O O O O Hf O O Hf Hf Hf Hf O O O O Hf O O O O Ba O O Ba O Ba B O O Ba O B Ba O O O Ba", "tags": "00010101100101010011101101110001011110000001000010010101011110101100010112121211111222221212111212222222112122211212121121221211112122121122211111111111111111111", "positions_angstrom": [[7.743, 0.365, 5.396], [9.655, 6.299, 8.015], [7.18, 1.645, 6.271], [10.536, 6.844, 10.669], [1.966, 5.513, 5.598], [2.392, 3.4, 9.48], [10.245, 7.582, 7.23], [1.637, 9.045, 10.0], [2.69, 0.864, 10.483], [6.762, 8.245, 5.202], [7.498, 1.3, 7.849], [0.494, 2.111, 10.826], [8.402, 5.485, 7.364], [6.71, 2.533, 11.699], [0.429, 5.288, 7.936], [10.433, 6.261, 13.012], [3.124, 0.401, 6.622], [3.268, 7.054, 7.36], [3.807, 8.585, 12.284], [3.444, 0.883, 11.934], [9.333, 6.487, 9.598], [9.973, 4.476, 5.645], [5.414, 6.129, 10.962], [4.9, 7.43, 11.862], [5.882, 6.712, 7.189], [5.36, 3.266, 12.282], [0.379, 9.98, 10.548], [7.192, 9.973, 9.89], [1.796, 0.036, 7.492], [5.55, 1.588, 6.072], [4.544, 6.226, 7.947], [2.646, 8.701, 11.181], [3.195, 3.532, 8.039], [1.052, 7.568, 9.704], [5.423, 3.071, 15.447], [10.2, 6.522, 17.57], [6.075, 4.439, 16.015], [1.057, 1.199, 8.387], [6.973, 10.341, 8.398], [4.412, 6.795, 5.062], [4.245, 4.676, 7.565], [9.366, 8.758, 5.21], [4.045, 2.17, 8.148], [10.066, 7.654, 12.018], [7.913, 9.271, 5.791], [8.308, 4.665, 5.967], [7.144, 5.593, 5.163], [2.264, 9.379, 8.538], [0.928, 6.368, 14.203], [2.872, 6.86, 5.783], [5.365, 10.351, 8.04], [4.629, 6.315, 9.543], [7.734, 9.245, 7.439], [4.135, 2.312, 11.932], [6.051, 6.814, 5.577], [0.502, 5.535, 11.524], [7.751, 3.126, 5.941], [10.357, 0.728, 11.473], [2.487, 0.886, 13.256], [4.459, 10.123, 12.132], [6.98, 6.145, 10.881], [1.903, 3.441, 7.027], [2.114, 4.61, 19.529], [0.908, 4.65, 6.504], [3.33, 8.366, 13.762], [7.729, 1.553, 12.642], [0.64, 10.018, 6.521], [0.274, 8.526, 6.03], [4.538, 0.976, 7.19], [1.694, 1.945, 9.731], [1.712, 7.989, 5.392], [8.787, 1.052, 11.441], [5.072, 2.994, 17.914], [2.984, 6.454, 21.483], [8.938, 2.952, 19.254], [10.957, 2.959, 21.277], [4.62, 8.21, 19.294], [2.985, 9.955, 21.486], [3.635, 2.911, 19.349], [3.578, 6.485, 19.253], [7.408, 4.747, 19.686], [8.726, 6.506, 19.198], [2.266, 9.871, 17.684], [4.451, 9.954, 22.884], [7.115, 1.211, 21.782], [8.23, 2.962, 21.484], [5.703, 6.46, 21.3], [7.115, 8.209, 21.782], [9.92, 1.15, 19.29], [5.746, 1.208, 23.256], [2.222, 6.614, 17.712], [8.561, 4.711, 23.3], [8.754, 9.928, 19.196], [3.772, 3.049, 15.479], [7.463, 6.428, 17.647], [8.228, 9.96, 21.487], [6.053, 1.648, 15.913], [4.451, 2.953, 22.884], [9.708, 2.959, 22.864], [11.0, 8.209, 23.231], [8.559, 1.212, 23.299], [10.956, 6.458, 21.277], [4.45, 6.454, 22.882], [5.702, 9.959, 21.301], [10.227, 9.899, 17.532], [0.942, 1.103, 17.916], [3.303, 8.203, 23.3], [7.448, 1.19, 19.677], [3.303, 4.704, 23.3], [5.746, 8.205, 23.257], [1.871, 1.204, 21.765], [5.594, 8.244, 15.861], [0.886, 8.231, 18.094], [1.871, 4.704, 21.762], [4.65, 1.199, 19.573], [3.302, 1.204, 23.305], [6.12, 4.759, 18.105], [9.708, 6.458, 22.864], [0.884, 4.892, 17.976], [4.583, 4.728, 19.564], [11.001, 4.706, 23.233], [4.987, 10.109, 17.743], [10.998, 1.209, 23.232], [5.746, 4.708, 23.258], [9.903, 8.218, 19.435], [5.704, 2.961, 21.301], [2.626, 2.397, 17.481], [2.137, 8.232, 19.688], [3.595, 9.959, 19.258], [4.898, 6.346, 17.693], [2.985, 2.953, 21.486], [6.058, 8.185, 17.7], [1.87, 8.205, 21.762], [9.706, 9.958, 22.864], [6.174, 1.255, 18.075], [8.23, 6.459, 21.485], [2.105, 1.209, 19.613], [9.853, 4.769, 19.354], [8.561, 8.208, 23.299], [7.115, 4.71, 21.783], [10.956, 9.959, 21.277], [7.673, 2.961, 17.745], [7.512, 10.045, 17.612], [7.156, 0.244, 13.335], [3.562, 6.278, 15.175], [1.102, 0.866, 15.241], [9.004, 5.574, 13.239], [4.083, 10.283, 15.329], [0.186, 0.473, 13.052], [8.736, 4.513, 15.448], [1.253, 0.764, 13.922], [8.493, 2.526, 13.667], [4.97, 4.712, 11.677], [7.487, 8.625, 11.806], [7.42, 8.232, 19.604], [2.751, 3.236, 16.379], [8.701, 0.392, 15.398], [5.63, 3.336, 13.85], [1.939, 4.302, 16.269], [10.469, 2.984, 17.645], [8.695, 4.164, 11.05]]}, "run_times": ["melt and quench of 2 cells with the learned potential PET-MAD, 64 runs (161 atoms): 2,412 to 5,776 s each on 4 vCPUs (AMD EPYC, Intel Xeon).", "r²SCAN relaxation, 127 runs (161 atoms): 145 to 1,361 s each on 16 vCPUs (AMD EPYC, Intel Xeon).", "HSE06 single point, 4 runs (161 atoms): 415 to 1,049 s each on 16 vCPUs (AMD EPYC, Intel Xeon)."]}